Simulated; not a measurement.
{"formula": "Ag5MgCl12", "space_group": "C2/m", "property": "electric field gradients and quadrupole couplings", "method": {"name": "r²SCAN+rVV10", "program": "dft", "known_error": "In our tests on 74 crystals, none a known magnet or with a U, 83 quadrupole couplings lay typically 10% from the measured ones, but small ones can be far off, and in four salts with nearly degenerate d orbitals Fe's Mössbauer splittings were mostly 1.6 to 3 times too large."}, "notes": ["The gradients are for atoms at rest. Vzz is the tensor's principal value of largest size. A coupling is the size of eQVzz/h, for the isotope's tabulated quadrupole moment Q (Stone, IAEA, INDC(NDS)-0833, 2021). A site's number counts its element's sites in the structure's order.", "The gradients are those of the magnetic state, whose order, uneven filling of the orbitals or slight distortion can give a site a gradient or an asymmetry that the structure's symmetry forbids. Where it makes a site's atoms differ, the largest is given. An NQR line leaves out the hyperfine field of that order, which would split it.", "The remaining notes are on the crystal's structure and ground state.", "Without a U, the gap in r²SCAN+rVV10 of a compound with moments on an open d shell can be several times too narrow.", "r²SCAN+rVV10 can choose the wrong magnetic order, or give one to a crystal that really has none."], "caution": "The crystal's structure or ground state is in some doubt; see the notes after the results.", "structure": {"cell": {"a": 6.313, "b": 11.602, "c": 11.61, "beta": 101.58}, "sites": [["Ag", "2a", 0, 0, 0], ["Ag", "4g", 0, 0.3332, 0], ["Ag", "4h", 0, 0.1606, 0.5], ["Mg", "2d", 0, 0.5, 0.5], ["Cl", "4i", 0.2385, 0, 0.6293], ["Cl", "4i", 0.3539, 0, 0.127], ["Cl", "8j", 0.1459, 0.1672, 0.8729], ["Cl", "8j", 0.2244, 0.3428, 0.6197]], "relaxed_in": "r²SCAN+rVV10", "starting_structure": "a calculated one from the Alexandria database"}, "values": {"sites": {"Ag1": {"Vzz_1e21_V_per_m2": 9.69, "asymmetry": 0.02}, "Ag2": {"Vzz_1e21_V_per_m2": 10.2, "asymmetry": 0.02}, "Ag3": {"Vzz_1e21_V_per_m2": 10.4, "asymmetry": 0.07}, "Mg": {"Vzz_1e21_V_per_m2": -0.99, "asymmetry": 0.18, "isotope": "25Mg", "quadrupole_coupling_size_MHz": 4.74, "highest_NQR_line_MHz": 1.41}, "Cl1": {"Vzz_1e21_V_per_m2": -3.85, "asymmetry": 0.16, "Vzz_axis": "towards a neighbouring Mg", "isotope": "35Cl", "quadrupole_coupling_size_MHz": 7.6, "highest_NQR_line_MHz": 3.82}, "Cl2": {"Vzz_1e21_V_per_m2": 10.1, "asymmetry": 0.13, "Vzz_axis": "towards a neighbouring Ag", "isotope": "35Cl", "quadrupole_coupling_size_MHz": 19.9, "highest_NQR_line_MHz": 9.96}, "Cl3": {"Vzz_1e21_V_per_m2": 9.94, "asymmetry": 0.14, "Vzz_axis": "towards a neighbouring Ag", "isotope": "35Cl", "quadrupole_coupling_size_MHz": 19.6, "highest_NQR_line_MHz": 9.85}, "Cl4": {"Vzz_1e21_V_per_m2": 11.5, "asymmetry": 0.27, "Vzz_axis": "towards a neighbouring Ag", "isotope": "35Cl", "quadrupole_coupling_size_MHz": 22.7, "highest_NQR_line_MHz": 11.5}}}, "ground_state": {"method": "r²SCAN+rVV10", "program": "dft", "energy_above_hull_meV_per_atom": 46, "magnetic_order": "ferrimagnetic", "kind_of_order_is_decided_in_this_method": false}, "notes_on_the_results": {"notes": ["By Löwdin's projections, Cl2's p orbital along the axis of Vzz holds 1.70 electrons, and the two across it 1.87 each on average; Cl3's p orbital along the axis of Vzz holds 1.70 electrons, and the two across it 1.87 each on average; Cl4's p orbital along the axis of Vzz holds 1.71 electrons, and the two across it 1.90 each on average. These counts move charge from anions to cations, so they compare only between sites with like neighbours, and to about 0.03 electron. In our tests an imbalance of under 0.2 electron followed the gradient poorly.", "The remaining notes are on the crystal's structure and ground state.", "The magnetic order is undecided, since the lowest states are too close to rank with confidence."]}, "run_times": {"this_property": ["r²SCAN+rVV10 single point with electric field gradients (18 atoms, 256 k-points, spin-polarised): 86 s on 16 vCPUs (Intel Xeon).", "r²SCAN+rVV10 single point (18 atoms, 256 k-points, spin-polarised): 2.0 min on 16 vCPUs (Intel Xeon).", "Together these used 54 vCPU-minutes."]}}